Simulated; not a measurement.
{"step": "I2* → 2 I*", "face": "CoSi₂(111)", "about": "Part of a network of reactions for the thermal atomic layer deposition of CoSi2 on itself. The slab was cut from the crystal at rev-vdW-DF2's lattice (a = 5.349 Å), and is 10.7 Å thick, with its lowest 50% of atoms held and Si outermost. In rev-vdW-DF2 it had the lowest surface energy of 18 endings of 9 low-index faces that aren't polar, each in its smallest cell, at chemical potentials midway between those of the film's equilibria with its two neighbouring solids. In rev-vdW-DF2's tests of this slab with Cl, CO and an adatom, a finer k-mesh than the energies' moved an energy of adsorption by up to 0.02 eV (1.6%), a wider cell (where the site was the same) by 0.01 eV (1.2%), and more held layers by 0.09 eV (7.5%), where the percentages are of those energies' mean size.", "method": "Plane-wave PAW DFT in our DFT code. rev-vdW-DF2 made the structures and vibrations, from starts that learned potentials proposed, and r²SCAN+rVV10, optB88-vdW and RPBE are single points on those structures. optB88-vdW is close kin to rev-vdW-DF2, so their agreement shows little, and RPBE has no dispersion, so it binds large fragments too weakly. A star marks what is adsorbed. Each fragment is alone in its cell on a clean face, where a film that grows is crowded and rough. Energies are electronic, with no zero-point energy unless they say so. The slab is Co36Si72, with its lowest 54 atoms held, in a cell of 1.12 nm² by 27.5 Å, with a dipole correction. Its k-mesh is 2×2 shifted for structures and 3×3 shifted for energies, which are extrapolated from a Gaussian smearing of 0.2 eV. Each energy had a search for lower electronic states. rev-vdW-DF2's also tested for a magnet, and the other methods have spin only where it found one. Wavenumbers are with the slab held still, so by the reduced mass the stretch of a bond to one of its atoms is too low, by up to about half where that atom is much the lighter. Reactants and products are each at their lowest found, and apart, from runs that aren't among those timed here. Free molecules and solids were relaxed in rev-vdW-DF2 too, in cells and meshes of their own, and each method has one cutoff for them and the slab. Atoms count as bonded within 1.22 times the sum of their covalent radii plus 0.1 Å, and hollows of different stacking aren't told apart.", "search": "The learned potential PET-MAD began 18 scans and 40 guesses with the bonds half made, and refined the lowest, which it also tried at 24 other places. Another learned potential climbed from 32 copies of the lowest tops. DFT tried 2 of the lowest paths, and a lower one may exist. Moves between sites and conformers are taken to be faster than the step. One calculator jumped between all these structures, which is the likely cause of any warning on its trajectory's energy.", "known_errors": ["Against 15 barriers of small molecules on Ru, Rh, Ir and NiAl, derived from measurements (three are those of functionals that match molecular beams, one of them RPBE), the mean absolute error was 0.41 eV (46% of the mean size) in rev-vdW-DF2, 0.50 (55%) in r²SCAN+rVV10, 0.35 (39%) in optB88-vdW and 0.16 (18%) in RPBE. On average rev-vdW-DF2 put the 7 from the gas 0.56 eV (77%) too low, the 5 splittings on the surface 0.29 eV (31%) too low and the 3 recombinations 0.28 eV (22%) too high. In rev-vdW-DF2, 29 differences between them of over 0.2 eV (0.87 on average) were 58% off, and 86% had the right sign. So rev-vdW-DF2 missed our pass mark (0.2 eV and 25%, with differences under 50% off and 85% right in sign). RPBE met it. Trends between faces are barely tested. No measured case had a halogen, a precursor or a large ligand, or was on Mo or a silicide.", "A random 162 steps were searched again on PET-MAD alone, about three times as hard and from another seed. In rev-vdW-DF2 its top was over 0.1 eV lower (about 14% of a typical barrier) in 24, and that much higher in 11. Only 10 of the lower ones were converged saddles that lead to the products, and those were at most 0.5 eV lower.", "As a test of the program alone, VASP made r²SCAN+rVV10 single points on the same structures for 1099 steps of smaller fragments without spin. Its barriers differed from our DFT code's by a mean 0.004 eV (0.6% of their mean size), and by at most 0.03."], "outcome": "On the lowest proposed path DFT couldn't converge this step's saddle, so the barrier is only an estimate, which may be too high or too low. The top is no stationary point: DFT relaxed it with its reacting coordinates held where PET-MAD's path was highest, and with springs on any other bond within the adsorbate that was about to part. ", "reaction_energy_eV": {"rev-vdW-DF2": -1.68, "r²SCAN+rVV10": -1.98, "optB88-vdW": -1.59, "RPBE": -1.39, "range": "0.59 eV, 36% of their mean size (0.39 eV without RPBE)", "signs": "agree"}, "in_rev-vdW-DF2": {"apart": {"I2*": "I to 1 Co and 1 Si", "I*": "I to 1 Co and 1 Si"}, "at_the_top": {"bonds_to_the_slab_Å": {"I2–Si(s)": [2.6], "I2–Co(s)": [2.9]}, "own_bonds_Å": {"I1–I2": 3.06}, "bader_charge_e": -0.39, "bader_charges_e": {"I1": -0.3, "I2": -0.09}, "work_function_eV": {"clean": 5.15, "with_it": 6.0}, "d_band_centre_of_the_bonded_atoms_when_clean_eV": -1.26, "largest_move_of_a_slab_atom_Å": 0.06, "wavenumbers_cm-1": "12 13 34 41 91 111", "structure_Å": "I1 0.00 0.00 4.44; I2 1.62 1.18 2.13; Co(s) 2.31 1.63 -0.65; Si(s) 0.34 0.49 -0.03"}}, "notes": ["No barrier was sought between the gas and its adsorbed state."], "run_times": ["a search for a fragment's poses with the learned potential PET-MAD (110 atoms): 296 s on 16 vCPUs (AMD EPYC).", "a search for a step's saddles with the learned potential PET-MAD (110 atoms): 2,054 s on 16 vCPUs (AMD EPYC).", "rev-vdW-DF2 search for a saddle and its ends in our DFT code, with the learned potential PET-MAD choosing the steps (110 atoms): 3,742 s on 16 vCPUs (AMD EPYC).", "rev-vdW-DF2 relaxation of a slab in our DFT code (108 atoms): 32 s on 16 vCPUs (AMD EPYC).", "rev-vdW-DF2 single point on a slab in our DFT code, with a search for lower electronic states, 3 runs (108 to 110 atoms): 19 to 366 s each on 16 vCPUs (AMD EPYC).", "r²SCAN+rVV10 single point on a slab in our DFT code, with a search for lower electronic states, 2 runs (108 to 110 atoms): 115 to 234 s each on 16 vCPUs (AMD EPYC).", "optB88-vdW single point on a slab in our DFT code, with a search for lower electronic states, 2 runs (108 to 110 atoms): 45 to 105 s each on 16 vCPUs (AMD EPYC).", "RPBE single point on a slab in our DFT code, with a search for lower electronic states, 2 runs (108 to 110 atoms): 34 to 79 s each on 16 vCPUs (AMD EPYC).", "searches for saddles and their ends with a learned potential, and not DFT (110 atoms): 12 s on one shared H100.", "rev-vdW-DF2 force constants of an adsorbate by finite differences in our DFT code (110 atoms): 236 s on 16 vCPUs (AMD EPYC)."]}